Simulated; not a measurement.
{"material": "amorphous Al₂₈Si₂₇K₂₅B₂₀ oxide", "nominal_atomic_percent": {"Al": 11.74, "B": 8.39, "K": 10.48, "O": 58.07, "Si": 11.32}, "how_its_cells_were_made": "The learned potential PET-MAD-S 1.6 cooled 6 melts of about 99 atoms (starting temperature 4200 to 4400 K) at 120 K/ps, with its pressure corrected to DFT's, to 45% of their starting temperature, and then to 300 K in a few ps. VASP, in r²SCAN+rVV10 without spin, then relaxed each glass's atoms and volume at 0 K. Springs kept the hot anions from pairing. So fast a quench leaves more disorder than a real glass has, and the composition may really crystallise or unmix.", "caution": "Some of these results are doubtful; see the notes after them.", "cell": "Number 6 of 6. One cell's values scatter about the glass's.", "atoms_in_the_cell": {"Al": 12, "B": 8, "K": 10, "O": 57, "Si": 11}, "structure": {"method": "A learned potential's quench, last relaxed in r²SCAN+rVV10 by our DFT code.", "cubic_cell_side_angstrom": 11.22, "positions_angstrom": {"Al": [[7.27, 9.72, 3.94], [4.79, 7.88, 3.24], [6.64, 4.81, 6.75], [1.33, 8.69, 7.04], [1.87, 9.22, 4.04], [2.77, 6.19, 7.55], [1.76, 2.57, 1.5], [5.63, 11.07, 8.97], [9.42, 4.98, 10.33], [7.41, 1.09, 4.32], [9.38, 0.09, 2.08], [5.07, 2.89, 5.14]], "B": [[3.08, 3.88, 3.73], [11.15, 6.56, 7.43], [4.39, 5.76, 5.09], [6.18, 2.12, 7.49], [9.1, 7.87, 4.34], [10.12, 2.81, 8.49], [8.1, 10.16, 9.15], [6.92, 5.76, 9.27]], "K": [[7.18, 2.51, 10.49], [6.88, 4.87, 3.16], [1.01, 6.05, 3.68], [0.06, 0.27, 10.42], [1.81, 2.97, 6.77], [5.88, 8.19, 6.61], [4.15, 11.11, 5.29], [3.59, 10.66, 1.46], [7.53, 8.07, 0.64], [9.98, 10.99, 6.38]], "O": [[3.52, 9.03, 3.58], [3.53, 7.51, 10.67], [0.33, 2.04, 4.62], [8.16, 8.53, 5.02], [9.41, 3.63, 9.16], [5.12, 1.95, 6.63], [6.84, 3.31, 7.6], [10.35, 4.2, 5.27], [4.33, 10.42, 7.99], [0.96, 8.03, 10.39], [2.75, 1.12, 8.98], [7.91, 5.12, 5.63], [11.12, 7.9, 7.64], [9.95, 9.93, 1.13], [1.66, 10.37, 7.51], [6.87, 9.83, 9.39], [6.65, 6.06, 7.97], [2.3, 3.78, 2.61], [3.42, 5.14, 4.14], [3.75, 4.96, 0.13], [6.25, 2.34, 4.01], [6.6, 1.08, 8.29], [9.28, 10.47, 8.97], [3.75, 6.37, 6.21], [3.48, 5.15, 8.72], [8.87, 1.89, 4.95], [9.86, 3.27, 2.91], [9.33, 1.49, 1.02], [1.62, 10.9, 4.55], [0.25, 3.03, 0.76], [7.87, 11.15, 2.94], [4.87, 0.52, 10.42], [5.26, 6.69, 4.43], [10.82, 1.95, 7.93], [9.94, 5.9, 7.22], [10.52, 7.36, 1.1], [2.86, 1.93, 0.29], [0.81, 8.86, 2.65], [4.32, 6.93, 1.82], [1.46, 8.28, 5.41], [10.99, 5.67, 10.39], [9.38, 8.43, 3.1], [6.78, 10.89, 5.17], [1.48, 1.07, 2.34], [1.74, 6.35, 0.98], [9.02, 4.09, 0.58], [8.09, 6.03, 9.92], [2.62, 9.92, 9.92], [2.57, 7.9, 8.22], [3.46, 2.77, 4.46], [5.93, 5.13, 10.04], [4.52, 3.0, 9.75], [9.75, 6.7, 4.67], [6.23, 8.82, 2.9], [1.08, 5.8, 7.33], [10.49, 0.08, 3.4], [5.29, 4.58, 5.63]], "Si": [[10.1, 2.8, 4.45], [0.43, 6.78, 0.09], [2.84, 10.77, 8.52], [3.35, 6.42, 0.69], [9.45, 5.48, 5.74], [9.95, 2.98, 1.3], [3.72, 1.67, 10.22], [10.58, 8.72, 2.02], [0.72, 0.7, 3.7], [4.39, 4.62, 9.9], [2.43, 8.3, 9.81]]}}, "density": {"method": "The volume that VASP's r²SCAN+rVV10 gave after the learned potential's quench.", "known_error": "It was 4% from the measured density (root mean square) in 45 oxide glasses and dense films.", "g_per_cm3": 2.38}, "thermal_conductivity": {"method": "Calculated by the harmonic theory of Allen and Feldman, in r²SCAN+rVV10 without spin, by our plane-wave PAW DFT code. That relaxed the cell's atoms again at its volume, to 0.003 eV/Å, and found its force constants by perturbation theory, at 500 eV and Γ. They were interpolated to 4×4×4 wavevectors, with the long-ranged forces of the Born charges. A mode's diffusivity sums its couplings to the others by the heat flux, and we gave that sum's delta function a Gaussian's standard deviation of 1.4 meV, which is four spacings of the lower half of the modes. The modes have Bose–Einstein statistics, and the structure is frozen at every temperature. Anharmonicity, the long free paths of sound waves, any electrons' heat and a film's interfaces are left out.", "known_error": "It usually reads low, and it failed its check on films. For about 55 bulk oxide glasses at room temperature, it gave a median 0.8 of the measured value, and 0.65 to 1.1 for eight in ten. About a quarter of those were measured as diffusivities, which we multiplied by our own heat capacities. For 19 oxide and nitride films the median was 0.8 too, but that range was 0.5 to 1.6, and it predicted the changes between one laboratory's films no better than assuming none. In–Zn and In–Ga–Zn oxides read 0.45 to 0.75, and no oxide of Hf or Zr could be checked. Other temperatures are nearly unchecked, and the cold values can be much lower still, as Si₃N₄'s was at 100 K.", "at_300_k_w_per_m_k": 0.7, "along_x_y_and_z_at_300_k_w_per_m_k": [0.681, 0.798, 0.621], "by_temperature_w_per_m_k": {"100 K": 0.382, "150 K": 0.507, "200 K": 0.593, "250 K": 0.655, "300 K": 0.7, "400 K": 0.76, "500 K": 0.797, "600 K": 0.82}}, "dielectric_response": {"method": "Perturbation theory in r²SCAN+rVV10 by our DFT code, on a shifted 2×2×2 mesh, with the ions' part from the harmonic modes at Γ. One soft mode can dominate that part in a cell.", "known_error": "These weren't themselves checked against measurements. In 356 oxide cells both constants were a median 2% above those of a method in VASP, whose static constant erred by about 25% against measured oxides. That one was 1.6 to 1.8 times too high for five of nine films with much La or Zr, and only 0.4 to 0.6 of the four highest measured constants, those of Nb₂O₅, SrTa₂O₆, LaLuO₃ and a bismuth borate.", "electronic_dielectric_constant": 2.28, "static_dielectric_constant": 6.37, "mean_born_charges_e": {"Al": 2.54, "B": 1.97, "K": 1.19, "O": -1.61, "Si": 3.06}}, "notes_on_the_results": {"caution": ["In this cell, as last relaxed in r²SCAN+rVV10 by our DFT code, boron has only two neighbours within 2 Å at 2 of 8 sites. The learned potential's fast quench often leaves such atoms, which a real glass needn't have. In r²SCAN+rVV10, cells with them typically have a harmonic mode at 1,800 to 2,100 cm⁻¹, which cells without them lack."]}, "run_times": ["r²SCAN+rVV10 relaxation, perturbation theory with a field and Allen–Feldman sums in our DFT code (98 atoms): 398 s on 16 vCPUs (AMD EPYC)."]}